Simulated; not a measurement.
{"formula": "Li3Mn2Cr2O8", "space_group": "P-1", "property": "magnetic ground state among collinear orders", "method": {"name": "r²SCAN+U (U = 1.7 eV on Mn and 1 eV on Cr)", "program": "dft", "known_error": "On oxides and halides with a U in our tests, it told rightly whether a magnet has a net moment or is an antiferromagnet in 158 of 184, missed measured ordered moments by 0.3 μB on average, and gave an order to 10 of 11 that really have none. Its competing phases and elements may have used any of our builds. Put on one zero, their energies agreed within 0.13 meV per atom in nine of ten, but about one magnetic run in fifty ended in another state."}, "notes": ["The moments are spins alone, and a site's is that within a sphere whose radius is about 0.4 of its atom's shortest bond.", "A label such as Mn1 counts that element's sites, in the structure's order.", "In our tests on oxides, the gap in r²SCAN with a U missed measured ones by 0.5 eV on average, and was about as often too wide as too narrow."], "caution": "Some of these results are doubtful; see the notes after them.", "structure": {"cell": {"a": 5.765, "b": 5.79, "c": 5.799, "alpha": 119.77, "beta": 118.27, "gamma": 90.31}, "sites": [["Li", "1b", 0, 0, 0.5], ["Li", "1c", 0, 0.5, 0], ["Li", "1f", 0.5, 0, 0.5], ["Mn", "1e", 0.5, 0.5, 0], ["Mn", "1g", 0, 0.5, 0.5], ["Cr", "1d", 0.5, 0, 0], ["Cr", "1h", 0.5, 0.5, 0.5], ["O", "2i", 0.255, 0.7425, 0.5242], ["O", "2i", 0.2655, 0.2897, 0.5449], ["O", "2i", 0.2878, 0.7475, 0.0213], ["O", "2i", 0.2844, 0.2724, 0.0242]], "relaxed_in": "r²SCAN+U (U = 1.7 eV on Mn and 1 eV on Cr)", "starting_structure": "a calculated one from the Alexandria database"}, "values": {"magnetic_order": "ferrimagnetic", "kind_of_order_is_decided_in_this_method": true, "net_moment_μB_per_formula_unit": 7.0, "magnetisation_T": 0.58, "site_moments_μB": {"Mn1": 2.63, "Mn2": 3.37, "Cr1": 2.42, "Cr2": -2.4, "O2": -0.03, "O3": 0.08}, "list_of_orders": [{"order": "the ground state's order (spins opposed in all of the Cr2–Mn1 pairs at 2.89 Å, all of the Cr2–Mn2 pairs at 2.89 Å and none of the Cr1–Mn1 pairs at 2.91 Å)", "energy_meV_per_magnetic_atom": -21}, {"order": "spins opposed in half of the Cr2–Mn1 pairs at 2.89 Å, all of the Cr2–Mn2 pairs at 2.89 Å and half of the Cr1–Mn1 pairs at 2.91 Å", "energy_meV_per_magnetic_atom": -17.7}, {"order": "Cr opposed to Mn (spins opposed in all of the Cr2–Mn1 pairs at 2.89 Å, all of the Cr2–Mn2 pairs at 2.89 Å and all of the Cr1–Mn1 pairs at 2.91 Å)", "energy_meV_per_magnetic_atom": -1.6}, {"order": "parallel spins", "energy_meV_per_magnetic_atom": 0}]}, "ground_state": {"method": "r²SCAN+U", "program": "dft", "energy_above_hull_meV_per_atom": 32}, "notes_on_the_results": {"notes": ["By their coarse meshes of k-points, the list's energies can be several meV off.", "The crystal's relaxation moved far from the starting structure.", "Spins are opposed in all of the Cr2–Mn2 pairs at 2.88 Å and in none of the Cr1–Mn1 pairs at 2.89 Å.", "This is the lowest state found from 42 collinear starts. The list's distances and energies, per Mn or Cr atom, are from rougher runs with fewer k-points, on one structure close to the final one. With the two compared states relaxed and with the full k-points, this state lies 24 meV per Mn or Cr atom below parallel spins. In rougher runs, whose k-points may differ, another magnetic order lies only 2.9 meV per Mn or Cr atom above the one that is given, and has a gap in r²SCAN+U that is about 0.3 eV wider. The list leaves out further states, from −0.1 up.", "The electrons with a U may settle in several states, and this is the lowest that a search found in this cell."]}}